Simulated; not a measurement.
{"formula": "KAgSn2Br6", "space_group": "P1", "property": "Bader charges", "method": {"name": "r²SCAN+rVV10, with Bader's analysis of the density", "program": "our DFT code", "known_error": "In our tests on over 100 crystals, our DFT code's and VASP's mean charges of an element differed by 0.01 e in the median, and by about 0.3 e at most, in perchlorates, where our DFT code's match a calculation with all the electrons."}, "notes": ["Sites are numbered by element in the order of the structure's list, and are given only where an element's atoms differ by 0.05 e or more.", "A Bader charge is not an oxidation state: in a salt it's usually smaller, and in an alloy it also counts how the atoms share the space.", "Our own script averages the atoms' charges, and gives any maximum of the density on a bond between two like atoms of a non-metal or metalloid to those atoms.", "The values leave out spin–orbit coupling.", "The remaining notes are on the crystal's structure and ground state.", "r²SCAN+rVV10 puts Cu's and Ag's filled d levels too high, so such a compound's gap is typically 1 to 2 eV too narrow, and can close.", "With spin–orbit coupling a gap in r²SCAN+rVV10 is usually too narrow, so it needn't be nearer the real one than the gap without."], "caution": "The crystal's structure or ground state is in some doubt; see the notes after the results.", "structure": {"cell": {"a": 6.613, "b": 7.854, "c": 6.913, "alpha": 74.48, "beta": 70.36, "gamma": 71.61}, "sites": [["K", "1a", 0, 0, 0], ["Ag", "1a", 0.4326, 0.5016, 0.6067], ["Sn", "1a", 0.2368, 0.2973, 0.2546], ["Sn", "1a", 0.7521, 0.7703, 0.6563], ["Br", "1a", 0.01, 0.4252, 0.7564], ["Br", "1a", 0.1422, 0.8851, 0.5045], ["Br", "1a", 0.3685, 0.599, 0.9887], ["Br", "1a", 0.6092, 0.2123, 0.3832], ["Br", "1a", 0.4803, 0.1009, 0.951], ["Br", "1a", 0.7552, 0.6712, 0.3072]], "relaxed_in": "r²SCAN+rVV10", "starting_structure": "a calculated one from the Alexandria database"}, "values": {"mean_charges_e": {"K": 0.86, "Ag": 0.53, "Sn": 1.15, "Br": -0.62}, "charges_of_unlike_sites_e": {"Br1": -0.62, "Br2": -0.64, "Br3": -0.6, "Br4": -0.59, "Br5": -0.65, "Br6": -0.59}, "mean_basin_volumes_Å3": {"K": 22.0, "Ag": 21.5, "Sn": 26.1, "Br": 36.6}}, "ground_state": {"method": "r²SCAN+rVV10", "program": "our DFT code", "energy_above_hull_meV_per_atom": 52, "magnetic_order": "none"}, "notes_on_the_results": {"notes": ["The remaining notes are on the crystal's structure and ground state.", "The crystal's relaxation moved far from the starting structure."]}, "run_times": {"this_property": ["Our DFT code, r²SCAN+rVV10 single point with Bader charges (10 atoms, 144 k-points): 41 s on 16 vCPUs (Intel Xeon)."]}}